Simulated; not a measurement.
{"formula": "K3YSc2Se6", "space_group": "C2/m", "property": "spin–orbit splittings at the band edges", "method": {"name": "r²SCAN with spin–orbit coupling", "program": "dft", "known_error": "In our tests on 11 semiconductors with no atom heavier than tellurium, r²SCAN's split-off energies were typically 5% under the measured ones (in Carrier and Wei, arXiv:cond-mat/0403409), while its gaps are usually too narrow, and its spin splittings have had only one test against measurement (Sakano et al., arXiv:1205.3005)."}, "notes": ["The bands, and so the gap, were made self-consistent with spin–orbit coupling, with no atom moved.", "The crystal has an inversion, which with time reversal keeps every level twofold, so no band's spins are split.", "Coordinates of k are in the reciprocal axes of the conventional cell.", "The remaining notes are on the crystal's structure and ground state.", "The gap in r²SCAN+rVV10 is typically 20 to 30% too narrow, by our tests."], "caution": "Some of these results are doubtful; see the notes after them.", "structure": {"cell": {"a": 7.005, "b": 12.131, "c": 7.882, "beta": 107.26}, "sites": [["K", "2a", 0, 0, 0], ["K", "4g", 0, 0.3364, 0], ["Y", "2d", 0, 0.5, 0.5], ["Sc", "4h", 0, 0.167, 0.5], ["Se", "4i", 0.2214, 0, 0.7001], ["Se", "8j", 0.2398, 0.3273, 0.7011]], "relaxed_in": "r²SCAN+rVV10", "starting_structure": "a calculated one from the Alexandria database"}, "values": {"r²SCAN_gap_without_the_coupling_eV": 1.9, "r²SCAN_gap_with_the_coupling_eV": 1.76, "valence_top_at": "Γ", "conduction_bottom_at": "zone-boundary point k = (0, 1, 0)", "valence_spin_splitting_meV": 0, "valence_spin_splitting_coefficient_α_eV_Å": 0, "conduction_spin_splitting_meV": 0, "conduction_spin_splitting_coefficient_α_eV_Å": 0}, "ground_state": {"method": "r²SCAN+rVV10", "program": "dft", "energy_above_hull_meV_per_atom": 7, "magnetic_order": "none"}, "notes_on_the_results": {"notes": ["Without the coupling, the valence edge at Γ has three levels within 427 meV. With it, the second pair of levels there lies 188 meV lower than the first, and the third 659 meV lower. The closest fit to one threefold level has a split-off energy of 406 meV. That doesn't count as a value, since levels so far apart may be unrelated, and fit by chance.", "Without the coupling, the conduction edge isn't a threefold level that lies clear of the other bands, so it gets no split-off energy."]}, "run_times": {"this_property": ["r²SCAN single point, 2 runs (12 atoms): 11 s (30 k-points) and 25 s (135 k-points) on 4 vCPUs (Intel Xeon).", "r²SCAN single point with band energies (12 atoms, 30 k-points, bands at 77 k-points): 7 s on 16 vCPUs (AMD EPYC).", "r²SCAN single point with band energies, 2 runs (12 atoms, 30 k-points): 18 s (bands at 18 k-points) and 32 s (bands at 27 k-points) on 4 vCPUs (Intel Xeon).", "r²SCAN+SOC single point with band energies (12 atoms, 30 k-points, with a search for the band edges over many further k-points): 22 s on 16 vCPUs (AMD EPYC).", "Together these used 13 vCPU-minutes."]}}